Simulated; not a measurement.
{"formula": "Li2CuW2O8", "space_group": "P-1", "property": "surface energy and band edges", "of": {"face": "(2 -1 0)", "termination": "O (out of CuO4), with LiO2 at 1.46 Å, W at 1.69 Å, CuO3 (out of CuO4) at 1.84 Å and W at 2.02 Å beneath it as cut"}, "method": {"name": "r²SCAN on a slab, with HSE06 for the band edges that are marked so", "program": "dft", "known_error": "Magnets with a gap are untested, and on ten faces of other crystals ionisation energies were on average 0.8 eV too low in r²SCAN and 0.4 eV off in HSE06, and up to 1.7 and 1.1 too low."}, "notes": ["The slab was started in the crystal's magnetic order, and no other was tried at the face.", "The band edges are the crystal's own, and leave out the face's states in the gap.", "The moments are sizes, for each element's outermost atoms, however deep those lie. Each is within a sphere whose radius is about 0.4 of its atom's shortest bond, so a change in that bond at the face changes the value by that alone.", "The cut isn't flat, but goes round some atoms.", "The cut breaks 10.4 Li–O (1.99 to 2.17 Å), 5.2 Cu–O (1.97 to 2.51 Å) and 5.2 W–O (2.03 to 2.31 Å) bonds per nm², besides 5.2 Li–O (2.65 Å) contacts, for the two new faces together.", "The slab's atoms weren't shaken in DFT, so any distortion that orders the orbitals at the face may have been missed. In our tests with a U on six faces whose ions have a choice of orbitals, shaking lowered two surface energies, by 12 and 23%.", "The slab is bare and stoichiometric. A learned potential (PET-OMat) chose its cut and starting positions, from which r²SCAN relaxed it, with its middle held. A reconstruction may have been missed.", "The values leave out spin–orbit coupling.", "The remaining notes are on the crystal's structure and ground state.", "r²SCAN can choose the wrong magnetic order, or give one to a crystal that really has none."], "caution": "The crystal's structure or ground state is in some doubt; see the notes after the results.", "values": {"surface_energy_J_per_m2": 0.8, "ionisation_energy_eV": 7.74, "electron_affinity_eV": 6.27, "ionisation_energy_hse06_eV": 8.97, "electron_affinity_hse06_eV": 5.26, "gap_at_face_eV": 1.16, "empty_surface_states_below_conduction_bottom_eV": 0.3, "tensile_surface_stress_averaged_over_directions_N_per_m": 0.9, "outer_atoms_move_out_from_slab_middle_A": {"O": -0.18}, "moment_within_spheres_of_topmost_atoms_μB": {"Cu": 0.65}, "their_moment_within_spheres_in_the_crystal_μB": {"Cu": 0.69}}, "structure": {"cell": {"a": 4.992, "b": 5.451, "c": 5.873, "alpha": 71.35, "beta": 85.11, "gamma": 66.62}, "sites": [["Li", "2i", 0.4394, 0.0782, 0.2272], ["Cu", "1a", 0, 0, 0], ["W", "2i", 0.2243, 0.5395, 0.6616], ["O", "2i", 0.1599, 0.2926, 0.4309], ["O", "2i", 0.223, 0.229, 0.9102], ["O", "2i", 0.2603, 0.7511, 0.8234], ["O", "2i", 0.3549, 0.721, 0.3556]], "relaxed_in": "r²SCAN", "starting_structure": "a measured one from the Crystallography Open Database", "slab": {"atoms": 130, "thickness_A": 18.0, "surface_cell": {"a": 5.87, "b": 13.25, "gamma": 81.5}}}, "ground_state": {"method": "r²SCAN", "program": "dft", "energy_above_hull_meV_per_atom": 0, "magnetic_order": "antiferromagnetic"}, "notes_on_the_results": {"notes": ["Another cut of this face gives 0.79 J/m².", "The remaining notes are on the crystal's structure and ground state.", "Without a U, the gap in r²SCAN of a compound with moments on an open d shell can be several times too narrow."]}, "run_times": {"this_property": ["The learned potential PET-OMat, first guess at the structure, which DFT may not use (26 atoms): 7 s on 4 vCPUs (Intel Xeon).", "The learned potential PET-OMat, screening and relaxations of candidate slabs, 5 runs: from 12 s (at most 96 atoms) to 12 min (at most 200 atoms, 8 faces) on 16 vCPUs (AMD EPYC), summing to 28 min.", "r²SCAN relaxation in a fixed cell, 9 runs (spin-polarised, cell with vacuum): from 2.1 min (78 atoms, 6 k-points, 7 steps) to 12 min (182 atoms, 4 k-points, 9 steps) on 16 vCPUs, summing to 42 min.", "r²SCAN relaxation in a fixed cell (286 atoms, 4 k-points, spin-polarised, cell with vacuum, 7 steps): 9.8 min on 32 vCPUs (Intel Xeon).", "r²SCAN single point, 19 runs (spin-polarised): from 14 s (26 atoms, 42 k-points) to 18 min (286 atoms, 6 k-points, cell with vacuum) on 16 vCPUs, summing to 59 min.", "r²SCAN single point with band energies, 6 runs (spin-polarised): from 11 s (26 atoms, 30 k-points, bands at 1 k-point) to 35 min (286 atoms, 6 k-points, bands at 14 k-points, cell with vacuum) on 16 vCPUs (Intel Xeon), summing to 71 min.", "HSE06 single point with band energies (26 atoms, 30 k-points, bands at 6 k-points, spin-polarised): 75 s on 16 vCPUs (Intel Xeon).", "HSE06 single point, 4 runs (78 atoms, spin-polarised, cell with vacuum): from 5.4 min (4 k-points) to 14 min (6 k-points) on 16 vCPUs (Intel Xeon), summing to 33 min.", "HSE06 single point, out of memory (182 atoms, 4 k-points, spin-polarised, cell with vacuum): 2.5 min on 16 vCPUs (Intel Xeon).", "Together these used 68 vCPU-hours.", "These runs were for 5 cuts of its faces together."]}}